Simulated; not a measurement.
{"material": "amorphous HfAl₂O₅", "defect": "O vacancy", "method": "These results are calculated by density functional theory, in the hybrid HSE06 unless a key names another functional. The film is modelled by 6 periodic cells, with no surface, which were chosen from 8 for a low energy and a wide gap. First the learned potential PET-MAD-S 1.6 quenched them from the melt at about 70 K/ps, with springs to keep hot anions from pairing. r²SCAN then aged each by keeping whichever of over 100 local disturbances lowered it, and r²SCAN+rVV10 relaxed it to zero stress. Plain r²SCAN then relaxed its atoms once more. Each site is a random O atom of a cell. The film only relaxes about the defect, and isn't melted or annealed with it. The search can move the defect by a bond or more, and to another place at each charge. Our plane-wave PAW DFT code relaxed each charge at fixed volume and spin, first in r²SCAN (500 eV) from distorted starts and from the neighbouring charges' structures, and then in HSE06 (450 eV) from the best of those, at the k-point (¼, ¼, ¼), with Γ too for the band edges. Spin–orbit coupling and zero-point motion are left out. Charged cells have Kumagai and Oba's correction, and vertical levels that of Gake et al., both in our own code, with the film's dielectric constants from perturbation theory in r²SCAN, at Γ in one to three of its cells.", "known_error": "In our tests, mostly on vacancies, H and main-group guests in oxides and nitrides, a site's thermodynamic level in HSE06 moved by 0.05 eV in VASP at the same structures (root mean square), by 0.2 in a cell four times as large, and by 0.2 with 60% more starts, which moved a mean of six sites by 0.1. Most hardly moved, and a few by 1 eV or more. Those starts moved HSE06's vertical levels by 0.4 eV, and formation energies in both HSE06 and r²SCAN by 0.2, apart from two sites in Si₃N₄. Where we compared them, HSE06's gaps of such cells lay from about 1.5 eV under measured ones (SiO₂ and AlN) to about 1 over (Nb₂O₅), so whether a level near an edge is in a real film's gap isn't settled.", "check_against_measurements": "In HSE06, eleven vertical levels in amorphous oxides were 0.9 eV from measured absorption, photoemission and detrapping energies (root mean square), which misses our bar of 0.6, though an absorption also has the attraction that these leave out. The error in a change was 1.2 eV, against 2.1 for predicting none. HSE06's thermodynamic levels in two silicate glasses failed against redox potentials in melts: under 80% of pairs were in order, and changes were worse than predicting none. A melt compensates each charge and these cells don't, and the errors follow the defect's charge, by about 1 eV for each unit.", "definitions": "A level is the Fermi level at which two relaxed charges are equal in energy, whatever barrier lies between them. A vertical level keeps the atoms of its first charge, and has no attraction between electron and hole. Each method's edges are its own highest filled and lowest empty levels of the same cell with nothing added. They can be tail states, and they and the film's own traps can lie on the miscoordinated atoms that a fast quench leaves. U is the level at which a charge gains an electron less that at which it loses one. It is given only at sites where every carrier is on or beside the defect, so its mean needn't be the difference of the mean levels. A carrier counts as spread if under about half of it lies in a sphere of 15 atoms' volume. So small a cell can't hold a shallow, hydrogen-like state. A state with no unpaired electron is spin-restricted. Each method has its own state of each charge, which is the lowest that it found, except that one with a spread carrier has to be 0.7 eV lower to count, and one with a carrier trapped elsewhere 0.5 eV. Charges that weren't tried can be lower, as the film itself can trap further carriers. A bond is any contact within 0.45 Å of the covalent radii's sum that no third atom bridges at over 80°. Formation energies have the Fermi level at the method's own valence edge, and exchange atoms with O₂ molecules. They leave out what the glass itself gained, where undoing the defect shows a gain. That as first relaxed is of the vacancy where it was made, with no search. An atom's spin or share is that in its Voronoi cell.", "charges_tried": ["+2", "+1", "0", "−1", "−2"], "site": "8 of 12", "place_angstrom": [5.65, 2.14, 7.56], "bonds_of_the_O_that_was_there_in_r2scan": "Al at 1.76, Al at 1.85, Hf at 2.04 Å", "the_host_cells_atoms_by_number_of_bonds_in_r2scan": {"Al": {"4": 13, "5": 8, "6": 7}, "Hf": {"6": 6, "7": 7, "8": 1}, "O": {"2": 2, "3": 49, "4": 19}}, "structure_before_relaxing_made_from_the_r2scan_host": {"lattice_angstrom": [[10.732, -0.236, -0.228], [-0.23, 10.615, 0.02], [-0.227, 0.023, 10.949]], "positions_angstrom": {"Al1": [4.7, 9.43, 9.65], "Al2": [2.92, 1.14, 8.83], "Al3": [5.49, 3.4, 0.52], "Al4": [5.31, 6.59, 3.25], "Al5": [2.24, 4.52, 8.93], "Al6": [5.73, 9.26, 7.14], "Al7": [6.22, 8.2, 0.74], "Al8": [2.58, 7.55, 4.81], "Al9": [5.25, 9.54, 4.17], "Al10": [9.05, 7.23, 0.06], "Al11": [7.95, 2.32, 3.15], "Al12": [4.5, 2.11, 3.25], "Al13": [7.86, 7.38, 3.32], "Al14": [5.04, 6.18, 6.59], "Al15": [5.91, 1.43, 9.15], "Al16": [9.43, 2.27, 7.7], "Al17": [-0.6, 1.37, 5.15], "Al18": [4.65, 0.27, 1.13], "Al19": [2.67, 4.89, 3.55], "Al20": [5.08, 3.78, 8.22], "Al21": [10.55, 3.86, 3.59], "Al22": [0.62, 2.43, 10.45], "Al23": [8.09, 4.91, 1.52], "Al24": [1.06, 1.83, 2.57], "Al25": [8.66, 4.99, 9.36], "Al26": [5.43, 4.01, 4.84], "Al27": [6.66, 6.83, 8.88], "Al28": [0.74, 5.28, 6.14], "Hf29": [8.53, -0.19, 9.1], "Hf30": [0.55, 10.45, 7.16], "Hf31": [2.9, 3.01, 6.3], "Hf32": [6.69, 1.67, 5.87], "Hf33": [3.79, 6.57, 0.07], "Hf34": [2.6, 7.97, 8.03], "Hf35": [10.46, 7.96, 4.89], "Hf36": [9.47, 9.7, 1.72], "Hf37": [1.23, 9.52, 10.48], "Hf38": [2.37, 10.08, 3.18], "Hf39": [0.43, 5.35, 0.76], "Hf40": [8.85, 2.06, 0.38], "Hf41": [9.8, 7.6, 8.19], "Hf42": [8.47, 5.2, 6.17], "O43": [7.37, 1.32, 10.04], "O44": [5.61, 3.12, 9.79], "O45": [8.56, 1.0, 2.12], "O46": [9.34, 3.96, -0.15], "O47": [6.26, 10.12, 8.63], "O48": [1.96, 6.53, 0.77], "O49": [9.52, 6.05, 1.44], "O50": [4.96, 7.33, 1.59], "O51": [9.13, 8.64, 3.42], "O52": [10.24, 9.81, 8.72], "O53": [1.07, 6.51, 4.94], "O54": [5.51, 7.72, 10.0], "O55": [2.69, 1.59, 3.19], "O56": [4.2, 3.96, 3.42], "O57": [10.38, 6.22, 6.79], "O58": [1.9, 4.11, 4.96], "O59": [4.45, 4.78, 0.48], "O60": [4.18, 9.16, 7.9], "O61": [0.35, -0.11, 5.1], "O62": [10.02, 4.21, 5.24], "O63": [8.95, 3.92, 7.9], "O64": [4.89, 0.15, 2.99], "O65": [1.16, 4.1, 10.24], "O66": [5.64, 5.45, 8.22], "O67": [8.44, 1.53, 4.71], "O68": [5.61, 9.82, 0.44], "O69": [3.46, 6.46, 3.61], "O70": [-0.24, 8.7, 0.62], "O71": [7.01, 5.95, 2.56], "O72": [1.09, 4.65, 2.64], "O73": [3.33, 3.12, 8.55], "O74": [2.4, 1.25, 7.08], "O75": [1.44, 8.68, 6.45], "O76": [8.18, 8.29, 9.41], "O77": [8.15, 6.2, 7.97], "O78": [7.16, 3.35, 1.19], "O79": [6.3, 2.51, 3.73], "O80": [7.91, 8.2, 1.21], "O81": [7.03, 3.76, 5.82], "O82": [9.57, 8.8, 6.56], "O83": [0.73, 0.12, 2.37], "O84": [0.29, 2.5, 1.15], "O85": [4.73, 2.02, 1.36], "O86": [9.45, 0.06, -0.01], "O87": [5.92, 10.25, 5.67], "O88": [3.42, 6.95, 6.39], "O89": [2.99, 6.09, 9.05], "O90": [9.93, 6.18, 9.88], "O91": [-0.16, 1.77, 6.82], "O92": [1.49, 4.33, 7.38], "O93": [4.53, 2.18, 5.2], "O94": [6.24, 8.18, 3.67], "O95": [9.89, 1.83, 9.33], "O96": [4.4, 0.63, 9.7], "O97": [8.98, 3.76, 2.75], "O98": [2.82, 10.04, 1.22], "O99": [1.99, 10.06, 8.61], "O100": [8.11, 1.12, 7.39], "O101": [6.15, 7.59, 7.14], "O102": [7.46, 5.95, 10.43], "O103": [1.76, 1.18, 10.21], "O104": [3.13, 8.56, 10.18], "O105": [1.31, 8.53, 3.74], "O106": [0.9, 7.92, 9.18], "O107": [0.13, 2.37, 3.92], "O108": [3.63, 9.02, 4.52], "O109": [5.69, 5.81, 4.9], "O110": [8.69, 6.62, 4.74], "O111": [4.43, 4.34, 6.48]}}, "gap_in_hse06_ev": 5.89, "gap_in_r2scan_ev": 4.81, "levels": [{"charges": "+2/+1", "above_valence_edge_in_hse06_ev": 5.13, "below_conduction_edge_in_hse06_ev": 0.76, "above_valence_edge_in_r2scan_ev": 4.2}, {"charges": "+1/0", "above_valence_edge_in_hse06_ev": 4.25, "below_conduction_edge_in_hse06_ev": 1.63, "above_valence_edge_in_r2scan_ev": 3.51}, {"charges": "0/−1", "above_valence_edge_in_hse06_ev": 5.27, "below_conduction_edge_in_hse06_ev": 0.61, "above_valence_edge_in_r2scan_ev": 4.42}, {"charges": "−1/−2", "above_valence_edge_in_hse06_ev": 5.76, "below_conduction_edge_in_hse06_ev": 0.12, "above_valence_edge_in_r2scan_ev": 4.98}, {"charges": "+2/0", "above_valence_edge_in_hse06_ev": 4.69, "below_conduction_edge_in_hse06_ev": 1.2, "above_valence_edge_in_r2scan_ev": 3.86}], "vertical_levels": [{"from_charge": "+1", "to_charge": "+2", "above_valence_edge_in_hse06_ev": 3.0, "below_conduction_edge_in_hse06_ev": 2.89}, {"from_charge": "+1", "to_charge": "0", "above_valence_edge_in_hse06_ev": 5.66, "below_conduction_edge_in_hse06_ev": 0.23}, {"from_charge": "0", "to_charge": "+1", "above_valence_edge_in_hse06_ev": 1.87, "below_conduction_edge_in_hse06_ev": 4.02}, {"from_charge": "0", "to_charge": "−1", "above_valence_edge_in_hse06_ev": 6.37, "below_conduction_edge_in_hse06_ev": -0.49, "notes_on_hse06": ["Here it lies within the conduction band."]}, {"from_charge": "−1", "to_charge": "0", "above_valence_edge_in_hse06_ev": 4.05, "below_conduction_edge_in_hse06_ev": 1.84}, {"from_charge": "−1", "to_charge": "−2", "above_valence_edge_in_hse06_ev": 6.76, "below_conduction_edge_in_hse06_ev": -0.87, "notes_on_hse06": ["Here it lies within the conduction band."]}, {"from_charge": "−2", "to_charge": "−1", "above_valence_edge_in_hse06_ev": 4.5, "below_conduction_edge_in_hse06_ev": 1.39}], "u_by_charge_in_hse06_ev": {"+1": -0.88, "0": 1.02, "−1": 0.49}, "neutral_formation_energy_as_first_relaxed_in_hse06_ev": 6.29, "neutral_formation_energy_as_first_relaxed_in_r2scan_ev": 6.57, "states_in_hse06": [{"charge": "+2", "unpaired_electrons": 0, "lowest_of_the_charges_tried_at_fermi_levels": "below 4.69 eV", "formation_energy_in_hse06_ev": -3.09, "formation_energy_in_r2scan_ev": -1.14, "correction_included_in_hse06_ev": 0.33, "O_atoms_that_moved_over_1.2_angstrom_and_may_have_moved_the_defect": 2, "unpaired_electrons_tried_in_either_method": [0], "starts": {"HSE06": 1, "r²SCAN": 13}, "largest_force_ev_per_angstrom": 0.039, "relaxed_positions_of_atoms_that_moved_over_0.15_angstrom": {"Al1": [4.86, 9.35, 9.69], "Al2": [3.63, 0.44, 8.09], "Al3": [5.63, 3.29, 0.25], "Al5": [2.04, 4.58, 8.89], "Al6": [5.78, 9.47, 7.06], "Al7": [6.28, 8.05, 0.74], "Al9": [5.29, 9.65, 4.04], "Al11": [7.88, 2.21, 3.3], "Al12": [4.49, 2.18, 2.86], "Al14": [5.14, 6.53, 6.5], "Al15": [6.1, 1.35, 8.96], "Al16": [9.27, 2.3, 7.83], "Al18": [4.64, 0.25, 0.82], "Al20": [4.84, 4.41, 8.97], "Al22": [0.55, 2.27, 10.49], "Al23": [8.02, 4.85, 1.64], "Al26": [5.61, 4.11, 4.55], "Hf29": [8.57, -0.29, 9.34], "Hf31": [2.87, 3.05, 6.5], "Hf32": [6.49, 1.85, 5.98], "Hf36": [9.63, 9.62, 1.84], "Hf39": [0.37, 5.07, 0.79], "O43": [7.26, 1.15, 10.26], "O44": [5.83, 3.06, 9.48], "O47": [6.38, 10.01, 8.65], "O48": [2.04, 6.14, 0.76], "O49": [9.5, 5.88, 1.48], "O50": [5.0, 7.09, 1.48], "O56": [4.25, 4.01, 3.2], "O58": [2.15, 4.28, 5.09], "O59": [4.71, 4.75, -0.25], "O60": [4.17, 9.36, 7.82], "O61": [0.2, -0.11, 5.19], "O64": [4.87, 0.26, 2.86], "O65": [1.11, 3.92, 10.19], "O66": [5.57, 5.61, 7.98], "O67": [8.31, 1.53, 4.88], "O68": [5.65, 9.66, 0.49], "O71": [6.95, 5.86, 2.7], "O73": [3.44, 3.56, 8.38], "O74": [2.45, 1.17, 6.86], "O79": [6.15, 2.45, 3.73], "O80": [7.94, 8.04, 1.31], "O81": [7.13, 3.87, 5.64], "O84": [0.24, 2.64, 1.21], "O85": [4.71, 2.04, 1.08], "O86": [9.44, 0.0, 0.18], "O87": [5.94, 10.38, 5.53], "O91": [-0.4, 1.66, 6.97], "O92": [1.31, 4.26, 7.38], "O93": [5.12, 1.27, 7.45], "O95": [9.75, 1.71, 9.41], "O96": [4.48, 0.5, 9.77], "O97": [8.85, 3.66, 2.82], "O100": [7.66, 1.54, 7.65], "O101": [6.22, 7.8, 7.08], "O103": [1.54, 0.92, 10.54], "O109": [5.52, 5.84, 4.92], "O111": [4.71, 3.08, 5.72]}}, {"charge": "+1", "unpaired_electrons": 1, "carriers": "on or beside the defect", "formation_energy_in_hse06_ev": 2.04, "formation_energy_in_r2scan_ev": 3.06, "correction_included_in_hse06_ev": 0.08, "O_atoms_that_moved_over_1.2_angstrom_and_may_have_moved_the_defect": 1, "atoms_with_most_spin": [{"atom": "Hf31", "spin": 0.21, "from_where_the_vacancy_was_made_angstrom": 3.3, "bonds": "O at 1.97, O at 2.00, O at 2.00, O at 2.11, O at 2.23 Å"}, {"atom": "Al12", "spin": 0.14, "from_where_the_vacancy_was_made_angstrom": 4.6, "bonds": "O at 1.84, O at 1.84, O at 1.85, O at 1.90, O at 1.98 Å"}], "other_minima": [{"uncorrected_energy_over_this_in_hse06_ev": -0.23, "unpaired_electrons": 1, "carriers": "some trapped elsewhere in the film"}], "unpaired_electrons_tried_in_either_method": [1], "starts": {"HSE06": 2, "r²SCAN": 31}, "largest_force_ev_per_angstrom": 0.006, "relaxed_positions_of_atoms_that_moved_over_0.15_angstrom": {"Al12": [4.47, 2.09, 3.09], "Hf31": [2.76, 3.06, 6.4], "Hf32": [6.85, 1.63, 5.95], "O79": [6.17, 2.43, 3.85], "O93": [5.63, 2.08, 7.52], "O111": [4.45, 4.14, 6.38]}}, {"charge": "0", "unpaired_electrons": 0, "carriers": "on or beside the defect", "lowest_of_the_charges_tried_at_fermi_levels": "above 4.69 eV and below 5.27 eV", "formation_energy_in_hse06_ev": 6.29, "formation_energy_in_r2scan_ev": 6.57, "unpaired_electrons_tried_in_either_method": [0, 2], "starts": {"HSE06": 1, "r²SCAN": 40}, "largest_force_ev_per_angstrom": 0.049, "relaxed_positions_of_atoms_that_moved_over_0.15_angstrom": {"Al15": [5.95, 1.48, 8.94]}}, {"charge": "−1", "unpaired_electrons": 1, "carriers": "on or beside the defect", "lowest_of_the_charges_tried_at_fermi_levels": "above 5.27 eV and below 5.76 eV", "formation_energy_in_hse06_ev": 11.57, "formation_energy_in_r2scan_ev": 10.99, "correction_included_in_hse06_ev": 0.2, "shortest_new_or_shortened_unbridged_contacts_between_the_films_cations": ["Al15–Hf32 at 2.90 Å", "Al20–Hf32 at 3.13 Å"], "atoms_with_most_spin": [{"atom": "Hf32", "spin": 0.45, "from_where_the_vacancy_was_made_angstrom": 1.8, "bonds": "O at 2.15, O at 2.18, O at 2.19, O at 2.19, O at 2.24, O at 2.67, Al at 2.90, Al at 3.13 Å"}, {"atom": "Al20", "spin": 0.12, "from_where_the_vacancy_was_made_angstrom": 1.7, "bonds": "O at 1.77, O at 1.77, O at 1.95, O at 1.98, Hf at 3.13 Å"}], "unpaired_electrons_tried_in_either_method": [1], "starts": {"HSE06": 1, "r²SCAN": 18}, "largest_force_ev_per_angstrom": 0.04, "relaxed_positions_of_atoms_that_moved_over_0.15_angstrom": {"Al15": [5.94, 1.42, 8.93], "Al20": [5.21, 3.75, 8.08], "Hf32": [6.53, 1.7, 6.11], "O47": [6.31, 9.97, 8.69], "O79": [6.24, 2.66, 3.63], "O100": [8.04, 1.13, 7.53]}}, {"charge": "−2", "unpaired_electrons": 0, "carriers": "on or beside the defect", "lowest_of_the_charges_tried_at_fermi_levels": "above 5.76 eV", "formation_energy_in_hse06_ev": 17.33, "formation_energy_in_r2scan_ev": 15.97, "correction_included_in_hse06_ev": 0.7, "shortest_new_or_shortened_unbridged_contacts_between_the_films_cations": ["Al15–Hf32 at 2.82 Å", "Al20–Hf32 at 2.90 Å"], "unpaired_electrons_tried_in_either_method": [0], "starts": {"HSE06": 1, "r²SCAN": 12}, "largest_force_ev_per_angstrom": 0.016, "relaxed_positions_of_atoms_that_moved_over_0.15_angstrom": {"Al3": [5.45, 3.38, 0.34], "Al15": [5.85, 1.41, 8.88], "Al18": [4.63, 0.32, 0.92], "Al20": [5.57, 3.79, 7.96], "Hf32": [6.51, 1.71, 6.16], "O44": [5.51, 3.1, 9.6], "O47": [6.33, 9.86, 8.78], "O73": [3.19, 2.95, 8.55], "O78": [7.11, 3.42, 0.97], "O79": [6.23, 2.67, 3.58], "O81": [7.06, 3.87, 5.72], "O96": [4.39, 0.57, 9.84], "O100": [8.08, 1.06, 7.52]}}]}